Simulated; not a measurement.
{"formula": "Mg3Ni2Sn2", "space_group": "R-3m", "property": "orbital make-up of the electronic states", "method": {"name": "r²SCAN, with Löwdin's projections of the states", "program": "our DFT code", "known_error": "In our tests on 61 crystals, our DFT code and VASP agreed within 0.05 eV on a centre and 1 point on a share nine times in ten, but another choice of orbitals often changes a share by 10 to 60% of itself, and typically moves a centre by 0.1 eV, or by 0.3 for an early metal's d and 0.7 for a metal's p."}, "notes": ["Our DFT code projects the states on free atoms' orbitals, made orthogonal by Löwdin's method, and our own script averages over energy, so counts and shares are approximate.", "A shell's centre is the mean energy of the middle 80% of its filled states, over all its element's atoms, and its marks are the means around their 10% and 90% points. Its count includes its share of the bonds, so a formally empty shell has one too.", "Energies are from the Fermi level, and states are counted down to −12 eV, or −17 for Sn 5s and Sn 5p. A shell may have gaps between its marks, so its centre is a mean and needn't be a level. Weight in a distant band can pull a mark far out, and the centre too.", "Densities of states are of both spins, and are converged to about 5%, except beside narrow peaks and in dips. Those at the Fermi level are averaged over about 0.1 eV, so beside a steep edge they take in its tail.", "The rest of the states lies in shells that aren't named, such as most elements' outer s, or in no orbital, as between the atoms. Most metals' empty p shells aren't projected on, so their neighbours' counts and shares take in part of that weight.", "These states are calculated without spin–orbit coupling, which would split Sn 5p."], "structure": {"cell": {"a": 4.462, "c": 21.577}, "sites": [["Mg", "3a", 0, 0, 0], ["Mg", "6c", 0, 0, 0.1351], ["Ni", "6c", 0, 0, 0.2609], ["Sn", "6c", 0, 0, 0.4001]], "relaxed_in": "r²SCAN", "starting_structure": "a calculated one from the Alexandria database"}, "values": {"filled_shells": {"Ni 3d": {"electrons_per_atom": 9.0, "centre_eV": -2.0, "lower_mark_eV": -3.1, "upper_mark_eV": -1.2}, "Sn 5s": {"electrons_per_atom": 1.6, "centre_eV": -8.13, "lower_mark_eV": -9.9, "upper_mark_eV": -3.8}, "Sn 5p": {"electrons_per_atom": 3.7, "centre_eV": -3.44, "lower_mark_eV": -5.9, "upper_mark_eV": -0.9}}, "states_at_the_fermi_level_per_eV_per_atom": 0.34, "mean_states_per_eV_per_atom_in_ranges_from_the_fermi_level": {"−1.5 to 0 eV": 0.5, "−0.3 to 0 eV": 0.35, "0 to 0.3 eV": 0.31, "0 to 1.5 eV": 0.34}, "shares_at_the_fermi_level_percent": {"Ni 3d": 32, "Sn 5p": 31, "Sn 5s": 3, "the rest": 33}, "states_at_the_fermi_level_per_eV_per_atom_of_its_element": {"Ni 3d": 0.38, "Sn 5s": 0.04, "Sn 5p": 0.36}}, "ground_state": {"method": "r²SCAN", "program": "our DFT code", "energy_above_hull_meV_per_atom": 70, "magnetic_order": "none"}, "notes_on_the_results": {"notes": ["Within 1.5 eV of the Fermi level the density of states, per eV and atom and averaged over about 0.1 eV, is highest (0.87) at −1.35 eV. Within 1.5 eV of the Fermi level it is lowest (0.26) at −0.60 eV."]}, "run_times": {"this_property": ["Our DFT code, r²SCAN single point with density of states (7 atoms, 9×9×9 k-mesh, 17×17×17 k-mesh for the density of states): 18 s on 16 vCPUs (AMD EPYC)."]}}